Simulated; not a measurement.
{"formula": "K4Sn9", "space_group": "P2_1/c", "property": "Mössbauer parameters", "of": {"nucleus": "119Sn"}, "method": {"name": "r²SCAN", "program": "dft", "known_error": "In our tests its isomer shifts missed 27 measured ones by 0.12 mm/s on average, and its splittings were typically a quarter off, and too large for tin(II)."}, "notes": ["The parameters are for atoms at rest. Velocities are for the γ ray of 23.87 keV. The splitting has the sign of eQVzz, for the excited level's tabulated quadrupole moment Q of −132 mb (Stone, IAEA, INDC(NDS)-0833, 2021). A site's number counts its element's sites in the structure's order.", "The isomer shift is against CaSnO₃ or SnO₂, from the density at the nucleus by a straight line that is fitted to the measured shifts of 27 sites. How well it ranks similar crystals hasn't been tested.", "Spin–orbit coupling is left out, which can move the gradients at and beside Sn. In our tests it moved some heavy elements' by next to nothing, and Bi's in Bi₂Se₃ by over half.", "Where the asymmetry is near 1, the signs and Vzz's axis say little.", "The remaining notes are on the crystal's structure and ground state.", "The gap in r²SCAN is typically 20 to 30% too narrow, by our tests."], "values": {"sites": {"Sn1": {"isomer_shift_mm_per_s": 2.41, "quadrupole_splitting_mm_per_s": 0.86, "Vzz_1e21_V_per_m2": -9.52, "asymmetry": 0.77, "Vzz_axis": "at 47° to its shortest bond (to Sn)"}, "Sn2": {"isomer_shift_mm_per_s": 2.35, "quadrupole_splitting_mm_per_s": 0.78, "Vzz_1e21_V_per_m2": -9.42, "asymmetry": 0.14, "Vzz_axis": "at 75° to its shortest bond (to Sn)"}, "Sn3": {"isomer_shift_mm_per_s": 2.51, "quadrupole_splitting_mm_per_s": 0.93, "Vzz_1e21_V_per_m2": -9.86, "asymmetry": 0.95, "Vzz_axis": "at 62° to its shortest bond (to Sn)"}, "Sn4": {"isomer_shift_mm_per_s": 2.49, "quadrupole_splitting_mm_per_s": 0.9, "Vzz_1e21_V_per_m2": -10.8, "asymmetry": 0.11, "Vzz_axis": "at 46° to its shortest bond (to Sn)"}, "Sn5": {"isomer_shift_mm_per_s": 2.51, "quadrupole_splitting_mm_per_s": 0.53, "Vzz_1e21_V_per_m2": -6.23, "asymmetry": 0.44, "Vzz_axis": "at 80° to its shortest bond (to Sn)"}, "Sn6": {"isomer_shift_mm_per_s": 2.54, "quadrupole_splitting_mm_per_s": -0.85, "Vzz_1e21_V_per_m2": 9.72, "asymmetry": 0.59, "Vzz_axis": "at 90° to its shortest bond (to Sn)"}, "Sn7": {"isomer_shift_mm_per_s": 2.59, "quadrupole_splitting_mm_per_s": 1.01, "Vzz_1e21_V_per_m2": -12.2, "asymmetry": 0.02, "Vzz_axis": "at 33° to its shortest bond (to Sn)"}, "Sn8": {"isomer_shift_mm_per_s": 2.58, "quadrupole_splitting_mm_per_s": 0.72, "Vzz_1e21_V_per_m2": -8.6, "asymmetry": 0.27, "Vzz_axis": "at 75° to its shortest bond (to Sn)"}, "Sn9": {"isomer_shift_mm_per_s": 2.44, "quadrupole_splitting_mm_per_s": 0.99, "Vzz_1e21_V_per_m2": -10.8, "asymmetry": 0.8, "Vzz_axis": "at 39° to its shortest bond (to Sn)"}}, "mean_isomer_shift_mm_per_s": 2.49}, "structure": {"cell": {"a": 14.457, "b": 8.478, "c": 16.472, "beta": 94.58}, "sites": [["K", "4e", 0.013, 0.0622, 0.3843], ["K", "4e", 0.1113, 0.0331, 0.1399], ["K", "4e", 0.338, 0.0724, 0.5459], ["K", "4e", 0.4243, 0.0688, 0.2358], ["Sn", "4e", 0.1095, 0.6822, 0.2957], ["Sn", "4e", 0.1461, 0.7364, 0.4725], ["Sn", "4e", 0.1675, 0.1026, 0.9242], ["Sn", "4e", 0.2066, 0.1103, 0.7509], ["Sn", "4e", 0.246, 0.5761, 0.8518], ["Sn", "4e", 0.3194, 0.6785, 0.2422], ["Sn", "4e", 0.3209, 0.5623, 0.5264], ["Sn", "4e", 0.3725, 0.0971, 0.8725], ["Sn", "4e", 0.4203, 0.7434, 0.4053]], "relaxed_in": "r²SCAN", "starting_structure": "a measured one from the Crystallography Open Database"}, "ground_state": {"method": "r²SCAN", "program": "dft", "energy_above_hull_meV_per_atom": 0, "magnetic_order": "none"}, "notes_on_the_results": {"notes": ["By Löwdin's projections, Sn4's valence shell holds 1.62 s and 2.68 p electrons, of which the p orbital along the axis of Vzz holds 1.04 electrons, and the two across it 0.82 each on average; Sn7's valence shell holds 1.65 s and 2.58 p electrons, of which the p orbital along the axis of Vzz holds 1.02 electrons, and the two across it 0.78 each on average; Sn9's valence shell holds 1.61 s and 2.72 p electrons, of which the p orbital along the axis of Vzz holds 1.06 electrons, and the two across it 0.83 each on average. These counts move charge from anions to cations, so they compare only between sites with like neighbours, and to about 0.03 electron. In our tests such counts followed large changes of a gradient, but not always those of about 10%. In a few test crystals an s electron was worth about +3.6 mm/s of shift, and a p electron −0.4."]}, "run_times": {"this_property": ["r²SCAN single point with electric field gradients (52 atoms, 24 k-points): 58 s on 16 vCPUs (Intel Xeon).", "r²SCAN single point (52 atoms, 24 k-points): 3.1 min on 16 vCPUs (Intel Xeon).", "Together these used 65 vCPU-minutes."]}}